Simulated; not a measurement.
{"formula": "BaMnGaF7", "space_group": "C2/c", "property": "band gap", "method": {"name": "HSE06, without phonons or spin–orbit coupling", "program": "dft", "known_error": "We have no test on such salts of divalent manganese, and in our tests on ten ionic halides without moments, to which it gave 4 to 6 eV, HSE06 was 1.1 to 2.6 eV narrower than the measured band gap."}, "notes": ["The least direct gap is taken within one spin.", "Excitations within a partly filled d shell can absorb light far below this gap.", "Coordinates of k are in the reciprocal axes of the conventional cell.", "The remaining notes are on the crystal's structure and ground state.", "r²SCAN+U can choose the wrong magnetic order, or give one to a crystal that really has none."], "structure": {"cell": {"a": 13.787, "b": 5.285, "c": 14.646, "beta": 91.2}, "sites": [["Ba", "8f", 0.1901, 0.4554, 0.1212], ["Mn", "4a", 0, 0, 0], ["Mn", "4e", 0, 0.9547, 0.25], ["Ga", "8f", 0.1192, 0.4955, 0.8744], ["F", "8f", 0.0059, 0.3892, 0.6586], ["F", "8f", 0.0572, 0.0847, 0.1286], ["F", "8f", 0.0815, 0.3312, 0.4807], ["F", "8f", 0.1201, 0.2209, 0.2976], ["F", "8f", 0.1291, 0.1989, 0.9527], ["F", "8f", 0.1643, 0.2855, 0.7777], ["F", "8f", 0.2483, 0.443, 0.4114]], "relaxed_in": "r²SCAN+U (U = 1.7 eV on Mn)", "starting_structure": "a measured one from the Crystallography Open Database"}, "values": {"band_gap_eV": 5.25, "gap_type": "between opposite spins", "valence_top_at": "zone-boundary point k = (0.5, 0.5, 0)", "conduction_bottom_at": "Γ", "least_direct_gap_eV": 5.31, "least_direct_gap_at": "Γ", "sizes_of_the_largest_moments_within_atomic_spheres_μB": {"Mn": 4.25}}, "ground_state": {"method": "r²SCAN+U", "program": "dft", "energy_above_hull_meV_per_atom": 0, "band_gap_eV": 4.12, "magnetic_order": "ferrimagnetic"}, "notes_on_the_results": {"notes": ["The valence top is in the spin of the positive moments, and the conduction bottom in the other.", "The remaining notes are on the crystal's structure and ground state.", "Its opposed Mn moments are equal, as in an antiferromagnet, and it counts as ferrimagnetic only because no symmetry relates their sites."]}, "run_times": {"this_property": ["HSE06 single point with band energies (40 atoms, 12 k-points, bands at 3 k-points, spin-polarised): 61 s on 32 vCPUs (AMD EPYC)."]}}